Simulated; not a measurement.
{"molecule": "MgBr2", "what": "The cross section and rate for the ionisation of magnesium dibromide by electrons, with its polarisability, in the gas", "formula": "Br2Mg", "about": "Each species is calculated as one molecule in vacuum, in its lowest form found. Molecules are chosen to fill series, and some have never been made.", "series": ["The ions of MBr2, in the gas", "The ions of MgBrX, in the gas", "The ions of MgX2, in the gas", "The ions of MgCp₂₋ₙBrₙ, in the gas", "The ions of MgCl₂₋ₙBrₙ, in the gas", "The ions of MgBr₂₋ₙ(NH2)ₙ, in the gas", "The ions of MgBr₂₋ₙ(OH)ₙ, in the gas"], "method": {"structure": "The lowest form found of the neutral, a singlet, from starts that the learned potential OrbMol-v2 proposed. It was relaxed in ωB97X-D3(BJ), in PySCF.", "cross_section": "The binary-encounter-Bethe (BEB) model of Kim and Rudd (Phys. Rev. A 50, 3954), a formula with no fitted constant, on the binding and kinetic energies of Hartree–Fock orbitals from PySCF 2.15.1. Those are in def2-TZVP. The level with the largest share (94%) of the orbital that ωB97X-D3(BJ)'s ion lacks is moved to ωB97M-V's vertical ionisation energy, as is any that lies above that, and the others keep Hartree–Fock's energies, which are often too deep. The rates depend strongly on those levels, so they're rougher than the peak. It's the total over all the ions that a collision gives, but leaves out excitation followed by autoionisation. Orbitals of like energies are listed together. Atoms beyond Ne have that basis uncontracted, and SBKJC core potentials, after Huo and Kim (Chem. Phys. Lett. 319, 576). Ionisation from those cores is left out.", "on_G₀W₀'s_levels": "The same sum, on ωB97X-D3(BJ)'s orbitals in that basis, with their binding energies from PySCF's G₀W₀ (density-fitted, by analytic continuation), and with no level moved. Each estimates a band of the photoelectron spectrum, without spin–orbit coupling, though beyond about 20 eV a real band often breaks up into satellites. Levels that DFT puts deeper than 40 eV only keep DFT's energies, and are marked so. A level's make-up is Löwdin's, in the free atoms' orbitals.", "dipole_and_polarisability": "ωB97M-V without its VV10 term, in PySCF, with all electrons in x2c-TZVPPall and diffuse functions. The polarisability is the electronic part alone, from the dipole in small static fields."}, "checks_against_measurements": ["On 13 measured peak cross sections of main-group molecules (etchants, CO2 and halides of Si, Ga, Ge and Sn), BEB on Hartree–Fock's levels is off by a mean of 1.54 Å² (20.6%), and it misses the limits that were set beforehand (20% in values, 50% in their differences, and 85% of those with the right sign). Its mean signed error is -9.8%, and its largest is 3.71 Å². Its differences between related molecules are 38% off, and 10 of the 11 that are clearly not zero have the right sign. On those 13, BEB on G₀W₀'s levels is off by 22.7%, and misses the limits too. On 7 more (alcohols, oxides of nitrogen and C2H2), which are too few to judge, the two are off by 12.5% and 20.6%, or 16.1% and 19.5% with a rough value for SiMe4.", "The rates, and the cross sections away from the peak, aren't checked.", "On 240 measured photoelectron bands up to 20 eV, of 50 small closed-shell molecules with no metal (matched in order), G₀W₀ is off by a mean of 0.24 eV (1.6%) and at most 1.0 eV, which passes the limit of 3% that was set beforehand. On 58 measured first bands of closed shells, many with heavy atoms, G₀W₀ is off by a mean of 0.15 eV (1.3%) and at most 0.5 eV, which passes the limit of 3% that was set beforehand. Radicals' aren't checked.", "On 16 measured polarisabilities (of hydrides, halides, three metallocenes and OsO4), ωB97M-V is off by a mean of 0.31 Å³ (3.6%), which passes the limit of 6% that was set beforehand, as do its trends. It had no case like this one, so this counts as unchecked."], "vertical_ionisation_energy_eV": {"ωB97M-V": 10.73, "PBE0-D3(BJ)": 10.25, "r²SCAN-D4": 10.07, "B2GP-PLYP-D3(BJ)": 10.57, "CCSD(T)": 10.85}, "Hartree–Fock_orbitals_[binding_eV,kinetic_eV,electrons]": [[11.3, 17.1, 4, "moved to the ionisation energy"], [11.4, 16.4, 4], [12.2, 17.4, 2], [13.0, 15.3, 2], [27.4, 13.0, 4]], "BEB_cross_section_Å²": {"12 eV": 0.547, "15 eV": 2.75, "20 eV": 5.77, "30 eV": 8.94, "50 eV": 10.8, "70 eV": 10.7, "100 eV": 9.86, "200 eV": 7.21, "500 eV": 3.96, "1000 eV": 2.34}, "its_peak": {"eV": 57, "Å²": 10.9}, "BEB_rate_coefficient_for_Maxwellian_electrons_m³_per_s": {"kT = 2 eV": {"value": 3.8e-16, "with_the_methods'_highest_and_lowest_ionisation_energies": [3.6e-16, 4.8e-16]}, "kT = 3 eV": {"value": 3.2e-15, "with_the_methods'_highest_and_lowest_ionisation_energies": [3.1e-15, 3.8e-15]}, "kT = 5 eV": {"value": 2e-14, "with_the_methods'_highest_and_lowest_ionisation_energies": [2e-14, 2.2e-14]}, "kT = 10 eV": {"value": 9.3e-14, "with_the_methods'_highest_and_lowest_ionisation_energies": [9.2e-14, 1e-13]}}, "on_G₀W₀'s_levels": {"G₀W₀_levels_[binding_eV,kinetic_eV,electrons,make-up]": [[11.0, 16.9, 8, "98% Br 4p"], [11.8, 17.5, 2, "98% Br 4p"], [12.6, 15.1, 2, "83% Br 4p"], [23.6, 13.3, 4, "96% Br 4s"]], "BEB_cross_section_Å²": {"12 eV": 0.61, "15 eV": 2.94, "20 eV": 6.01, "30 eV": 9.39, "50 eV": 11.3, "70 eV": 11.2, "100 eV": 10.3, "200 eV": 7.49, "500 eV": 4.11, "1000 eV": 2.42}, "its_peak": {"eV": 56, "Å²": 11.4}, "BEB_rate_coefficient_for_Maxwellian_electrons_m³_per_s": {"kT = 2 eV": 4e-16, "kT = 3 eV": 3.4e-15, "kT = 5 eV": 2.1e-14, "kT = 10 eV": 9.7e-14}, "agreement": "Its first level, at 10.92 eV, is within 1% of ωB97M-V's vertical ionisation energy without its spin–orbit shift. Its peak is 5% above that on Hartree–Fock's levels, and its rate at kT = 3 eV is 6% above theirs."}, "in_ωB97M-V": {"dipole_moment_D": 0.0, "mean_polarisability_Å³": 9.91}, "atoms_in_ωB97X-D3(BJ)_Å": "Mg 0.000 0.000 0.000; Br -1.938 0.492 1.161; Br 1.938 -0.493 -1.161", "run_times": ["ωB97X-D3(BJ) relaxations of a neutral species, with its vibrations, and its single points in four functionals and with spin–orbit coupling, and its ions at that structure, its Hartree–Fock orbitals and its dipole in small fields, in PySCF (3 atoms): 115 s on 4 vCPUs (AMD EPYC).", "ωB97X-D3(BJ) single points of a neutral and its cation, with the neutral's Hartree–Fock orbitals and G0W0 levels, in PySCF (3 atoms): 38 s on 4 vCPUs (AMD EPYC)."]}